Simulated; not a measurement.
{"formula": "Hg2Tl6Se2S", "space_group": "C2/m", "property": "Bader charges", "method": {"name": "r²SCAN+rVV10, with Bader's analysis of the density", "program": "our DFT code", "known_error": "In our tests on over 100 crystals, our DFT code's and VASP's mean charges of an element differed by 0.01 e in the median, and by about 0.3 e at most, in perchlorates, where our DFT code's match a calculation with all the electrons."}, "notes": ["A Bader charge is not an oxidation state: in a salt it's usually smaller, and in an alloy it also counts how the atoms share the space.", "Our own script averages the atoms' charges, and gives any maximum of the density on a bond between two like atoms of a non-metal or metalloid to those atoms.", "The values leave out spin–orbit coupling.", "The remaining notes are on the crystal's structure and ground state.", "The ground state's two gaps alone don't show whether spin–orbit coupling has inverted the bands.", "With spin–orbit coupling a gap in r²SCAN+rVV10 is usually too narrow, unless the bands are inverted, so it needn't be nearer the real one than the gap without."], "caution": "The crystal's structure or ground state is in some doubt; see the notes after the results.", "values": {"mean_charges_e": {"Hg": -0.07, "Tl": 0.47, "Se": -0.85, "S": -0.95}, "mean_basin_volumes_Å3": {"Hg": 30.8, "Tl": 30.7, "Se": 32.0, "S": 27.5}}, "structure": {"cell": {"a": 7.667, "b": 13.282, "c": 7.145, "beta": 111.83}, "sites": [["Hg", "4g", 0, 0.1699, 0], ["Tl", "4i", 0.2638, 0, 0.2749], ["Tl", "8j", 0.2604, 0.1489, 0.7472], ["Se", "4h", 0, 0.3147, 0.5], ["S", "2c", 0, 0, 0.5]], "relaxed_in": "r²SCAN+rVV10", "starting_structure": "a calculated one from the Alexandria database"}, "ground_state": {"method": "r²SCAN+rVV10", "program": "our DFT code", "energy_above_hull_meV_per_atom": 54, "magnetic_order": "none"}, "notes_on_the_results": {"notes": ["The remaining notes are on the crystal's structure and ground state.", "In r²SCAN+rVV10, a gap as narrow as this crystal's is often half the real one, or less."]}, "run_times": {"this_property": ["Our DFT code, r²SCAN+rVV10 single point with Bader charges (11 atoms, 120 k-points): 9 s on 16 vCPUs (AMD EPYC)."]}}